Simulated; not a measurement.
{"formula": "HfNb2Cr8Al", "space_group": "R3m", "property": "Bader charges", "method": {"name": "r²SCAN, with Bader's analysis of the density", "program": "our DFT code", "known_error": "In our tests on over 100 crystals, our DFT code's and VASP's mean charges of an element differed by 0.01 e in the median, and by about 0.3 e at most, in perchlorates, where our DFT code's match a calculation with all the electrons."}, "notes": ["Sites are numbered by element in the order of the structure's list, and are given only where an element's atoms differ by 0.05 e or more.", "A Bader charge is not an oxidation state: in a salt it's usually smaller, and in an alloy it also counts how the atoms share the space.", "Our own script averages the atoms' charges, and gives any maximum of the density on a bond between two like atoms of a non-metal or metalloid to those atoms.", "Electrons between the atoms, as in an electride, count as an atom's unless the density has a maximum there.", "The values leave out spin–orbit coupling.", "The remaining notes are on the crystal's structure and ground state.", "r²SCAN puts the magnetic metals Cr, Fe and Co too low in energy beside many of their compounds, so one that has been made can seem unstable, most of all where that element is among its competing phases."], "values": {"mean_charges_e": {"Hf": 1.27, "Nb": 0.75, "Cr": -0.45, "Al": 0.8}, "charges_of_unlike_sites_e": {"Cr1": -0.54, "Cr2": -0.38, "Cr3": -0.45, "Cr4": -0.44}, "mean_basin_volumes_Å3": {"Hf": 13.6, "Nb": 14.9, "Cr": 13.7, "Al": 11.2}}, "structure": {"cell": {"a": 4.883, "c": 23.855}, "sites": [["Hf", "3a", 0, 0, 0], ["Nb", "3a", 0, 0, 0.1266], ["Nb", "3a", 0, 0, 0.5028], ["Cr", "3a", 0, 0, 0.3137], ["Cr", "3a", 0, 0, 0.8135], ["Cr", "9b", 0.1674, 0.8326, 0.3968], ["Cr", "9b", 0.1666, 0.8334, 0.8969], ["Al", "3a", 0, 0, 0.6259]], "relaxed_in": "r²SCAN", "starting_structure": "a calculated one, made by putting other elements into a structure from the Materials Project or the Crystallography Open Database and relaxing it with the learned potential PET-OMat"}, "ground_state": {"method": "r²SCAN", "program": "our DFT code", "energy_above_hull_meV_per_atom": 212, "magnetic_order": "none"}, "run_times": {"this_property": ["Our DFT code, r²SCAN single point with Bader charges (12 atoms, 500 k-points): 72 s on 4 vCPUs (AMD EPYC)."]}}